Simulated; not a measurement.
{"formula": "CoNb2O6", "space_group": "Pbcn", "property": "relaxed structure and ground state", "method": {"name": "B3LYP", "program": "dft", "in_general": "The crystal is relaxed with density functional theory in a plane-wave PAW code, using B3LYP, a hybrid functional that was fitted to molecules, with a fifth of exact exchange, with spin. DFT starts from a learned potential's guess (PET-MAD or PET-OMat) where that lies near the starting structure, and from the starting structure too where the guess goes far. A few collinear magnetic orders are tried wherever a moment survives, and the relaxation keeps the starting symmetry unless such an order lowers it. All this is at 0 K, for perfectly ordered crystals, without zero-point energy, spin–orbit coupling, a Hubbard U or long-range dispersion forces. Here r²SCAN relaxes each crystal first and searches its magnetic orders. B3LYP then relaxes it again on a coarser k-mesh, and its energy is corrected to the usual mesh by the change that r²SCAN shows between the two. In HSE06, where we tested it, that leaves an error of about 2 meV per atom in an insulator, and up to 20 in a metal. Where both functionals give a crystal no moments and a gap of over 0.15 eV, and r²SCAN shows that the coarser mesh displaces its structure, that is corrected in the same way.", "caveats": ["The hcp Co that was compared keeps the crystal's symmetry. In our tests in HSE06, a state of its d orbitals with lower symmetry lay up to 0.11 eV per atom below that, though still above fcc Co."]}, "notes": ["The hcp Co that was compared keeps the crystal's symmetry. In our tests in HSE06, a state of its d orbitals with lower symmetry lay up to 0.11 eV per atom below that, though still above fcc Co."], "structure": {"cell": {"a": 14.24, "b": 5.803, "c": 5.084}, "sites": [["Co", "4c", 0, 0.1578, 0.25], ["Nb", "8d", 0.1602, 0.3203, 0.7515], ["O", "8d", 0.0792, 0.1219, 0.9061], ["O", "8d", 0.0971, 0.3943, 0.4299], ["O", "8d", 0.2446, 0.3721, 0.0824]], "relaxed_in": "B3LYP", "starting_structure": "a measured one from the Crystallography Open Database", "before_relaxation": {"space_group": "Pbcn", "cell": {"a": 14.148, "b": 5.712, "c": 5.045}, "sites": [["Co", "4c", 0, 0.1818, 0.25], ["Nb", "8d", 0.1616, 0.3242, 0.7445], ["O", "8d", 0.0753, 0.1153, 0.8884], ["O", "8d", 0.0952, 0.3966, 0.4329], ["O", "8d", 0.2477, 0.3762, 0.0693]]}}, "values": {"volume_Å3_per_atom": 11.67, "density_g_per_cm3": 5.39, "formation_energy_eV_per_atom": -2.663, "band_gap_eV": 3.99, "least_direct_gap_eV": 4.04, "magnetic_order": "ferromagnetic", "net_spin_moment_μB_per_formula_unit": 3.0, "largest_atomic_spin_moment_μB": 2.61}, "measured": ["Measured at an unlisted temperature: a = 14.148 Å, b = 5.712 Å and c = 5.045 Å (Weitzel, Zeitschrift für Kristallographie 144, 238, 1976; COD 8103680). The relaxed volume is 3.0% larger. In the measured cell, the relaxed fractional coordinates put every atom within 0.14 Å of its measured place."], "notes_on_the_results": {"notes": ["Relaxed CoNb₂O₆: space group Pbcn, 36 atoms in the primitive cell, 11.67 Å³ per atom, 5.39 g/cm³", "Neighbours: Co has 6 O (2 at 2.09, 2 at 2.13 and 2 at 2.15 Å) [CoO₆ octahedron, angles 81 to 101°]. Nb has 6 O at 1.81 to 2.32 Å [NbO₆ octahedron, uneven bonds, angles 76 to 106°]. O1 has 1 Nb at 1.81 Å and 2 Co at 2.09 and 2.13 Å. O2 has 2 Nb at 1.91 and 2.09 Å and 1 Co at 2.15 Å. O3 has 3 Nb (1 at 1.96, 1 at 2.09 and 1 at 2.32 Å). The shortest Co–Co distance is 3.13 Å, Nb–Nb 3.29 Å and Co–Nb 3.54 Å.", "Formation energy: −2.663 eV per atom, from ferromagnetic fcc Co (space group Fm-3m; B3LYP puts this form 191 meV per atom lower than hcp Co), bcc Nb (space group Im-3m) and O₂ molecules.", "Magnetism: undecided, since B3LYP can't rank its best parallel and opposed orders. The results here are for the one that is ferromagnetic, with a net moment of 3.00 μB per formula unit (μ₀M = 0.333 T). The moments within atomic spheres, whose radii are about 0.4 of each atom's shortest bond and so grow with it, are Co 2.61, O1 0.05 μB. r²SCAN searched the magnetic orders from 12 collinear starts, and its best with opposed spins was then relaxed in B3LYP, as were parallel spins. In B3LYP it lies 0.2 meV per Co below them, which is too little to rank them. In r²SCAN itself, the best order with opposed spins lies 0.6 meV per Co below parallel spins.", "r²SCAN had relaxed the crystal to 11.29 Å³ per atom.", "Band gap (B3LYP): 3.99 eV, indirect, from Γ to a point near k = (0, 0.33, 0). Both edges belong to the minority spin. The least direct gap within one spin is 4.04 eV, at Γ. On this structure r²SCAN's gap is 1.58 eV, and direct. Here k is in the reciprocal axes of the conventional cell."]}, "run_times": {"this_calculation": ["The learned potential PET-OMat, first guess at the structure, which DFT may not use (36 atoms): 11 s on 4 vCPUs (Intel Xeon).", "r²SCAN single point, 10 runs: from 10 s (36 atoms, 18 k-points, light settings) to 3.0 min (72 atoms, 3 k-points, spin-polarised) on 4 vCPUs, summing to 8.1 min.", "r²SCAN single point, 14 runs (spin-polarised): from 8 s (36 atoms, 18 k-points, light settings) to 78 s (72 atoms, 48 k-points) on 16 vCPUs, summing to 9.4 min.", "r²SCAN relaxation (36 atoms, 24 k-points, spin-polarised, 6 steps): 25 s on 16 vCPUs (Intel Xeon).", "B3LYP single point (36 atoms, 6 k-points, spin-polarised): 38 s on 16 vCPUs (AMD EPYC).", "B3LYP single point (72 atoms, 3 k-points, spin-polarised): 37 s on 32 vCPUs (AMD EPYC).", "PBEsol+U single point, 2 runs (36 atoms, 9 k-points, spin-polarised): 13 to 22 s each on 4 vCPUs.", "PBEsol+U single point, 2 runs (72 atoms, 9 k-points, spin-polarised): 10 to 38 s each on 16 vCPUs.", "PBEsol+U search for the lowest filling of the orbitals (36 atoms, 9 k-points, spin-polarised, light settings): 3.6 min on 4 vCPUs (AMD EPYC).", "PBEsol+U search for the lowest filling of the orbitals (72 atoms, 9 k-points, spin-polarised, light settings): 5.2 min on 16 vCPUs (Intel Xeon).", "B3LYP single point (36 atoms, 6 k-points, spin-polarised): 5.0 min on 16 vCPUs (Intel Xeon).", "B3LYP single point (72 atoms, 3 k-points, spin-polarised): 28 min on 32 vCPUs (Intel Xeon).", "B3LYP relaxation (72 atoms, 3 k-points, spin-polarised, 6 steps): 5.4 min on 32 vCPUs (Intel Xeon).", "B3LYP relaxation (36 atoms, 6 k-points, spin-polarised, 6 steps): 5.0 min on 16 vCPUs (Intel Xeon).", "r²SCAN single point with band energies, 3 runs (36 atoms, 100 k-points, spin-polarised): from 49 s (bands at 16 k-points) to 1.7 min (bands at 48 k-points) on 16 vCPUs, summing to 3.7 min.", "B3LYP single point with band energies (36 atoms, 18 k-points, bands at 1 k-point, spin-polarised): 2.0 min on 16 vCPUs (Intel Xeon).", "Together these used 28 vCPU-hours."]}}